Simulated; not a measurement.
{"formula": "LiV2O6H", "space_group": "C2/c", "property": "refractive index and optical absorption", "method": {"name": "r²SCAN by independent particles, moved to HSE06's gap, without excitons, local fields, phonons or spin–orbit coupling", "program": "dft", "known_error": "In our tests on 54 crystals with direct gaps over 1.2 eV, it missed the refractive index measured below the gap by 3% on average, while Abbe numbers were about a quarter too high, and absorption near the edge was often only half the measured."}, "notes": ["The onsets share the error of HSE06's gap. In our tests on 35 oxides of early transition metals to which it gave over 4 eV, HSE06's gap was always wider than the measured one, mostly an edge of absorption, by 1.0 eV on average.", "Coordinates of k are in the reciprocal axes of the conventional cell.", "The remaining notes are on the crystal's structure and ground state.", "In a chromate or an alkali metal's vanadate, the gap in r²SCAN can be too wide, as four were by 15 to 23% in our tests."], "structure": {"cell": {"a": 9.751, "b": 9.087, "c": 5.718, "beta": 106.91}, "sites": [["Li", "4e", 0, 0.1178, 0.25], ["V", "8f", 0.2191, 0.406, 0.2386], ["O", "8f", 0.0982, 0.097, 0.6683], ["O", "8f", 0.1551, 0.2403, 0.2083], ["O", "8f", 0.156, 0.4992, 0.9563], ["H", "4e", 0, 0.8811, 0.25]], "relaxed_in": "r²SCAN", "starting_structure": "a calculated one from the Alexandria database"}, "values": {"refractive_index_at_long_wavelengths": 2.01, "electronic_permittivity": 4.06, "refractive_index_at_589_nm": 2.08, "refractive_index_at_589_nm_by_polarisation": {"nearly perpendicular to the ab plane": 2.0, "along b": 2.12, "at 4° from a": 2.13}, "birefringence_at_long_wavelengths": 0.12, "birefringence_at_589_nm": 0.124, "abbe_number": 20, "onset_of_direct_absorption_at_1_per_μm_eV": 4.6, "onset_above_band_gap_eV": 0.11, "onset_of_direct_absorption_at_10_per_μm_eV": 4.71, "direct_absorption_at_589_nm_per_μm": 0, "efficiency_of_an_ideal_solar_cell_0.5_μm_thick_by_direct_absorption_percent": 0.0}, "ground_state": {"method": "r²SCAN", "program": "dft", "energy_above_hull_meV_per_atom": 41, "magnetic_order": "none"}, "notes_on_the_results": {"notes": ["Every transition is moved up by 1.20 eV, which makes the least direct gap 4.53 eV, as in HSE06. The band gap in HSE06 is 4.48 eV, and without phonons nothing is absorbed between the two.", "The transition across r²SCAN's least direct gap, at a point near k = (0.18, 0, −0.42), is forbidden or nearly so: its Kane energy 2|p|²/m is under 0.01 eV. The first transition at that point whose mean Kane energy is 1 eV or more lies 0.76 eV higher.", "The polarisations' onsets lie close together: their spread, from where one reaches 1 per μm to where all do, is 0.07 eV.", "Up to 12 eV, the mean ε₂, smoothed by 0.1 eV, has peaks of 5.7 at 5.0 eV, 7.0 at 5.6 eV, 5.5 at 8.6 eV and 2.8 at 10.5 eV."]}, "run_times": {"this_property": ["HSE06 single point with band energies (20 atoms, 24 k-points, bands at 8 k-points): 27 s on 16 vCPUs (Intel Xeon).", "r²SCAN single point with independent-particle optics (20 atoms, 75 k-points, 141 bands, k·p interpolation between the k-points): 2.4 min on 4 vCPUs (Intel Xeon).", "r²SCAN single point with independent-particle optics (20 atoms, 75 k-points, 1 k-point for the optics, 51 empty bands): 40 s on 4 vCPUs (Intel Xeon).", "Together these used 19 vCPU-minutes."]}}